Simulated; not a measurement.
{"formula": "LaZn2PN4", "space_group": "I-42m", "property": "Seebeck coefficient against doping and temperature", "of": {"carriers": "electrons"}, "method": {"name": "Boltzmann equation at a constant relaxation time, on HSE06's bands with spin–orbit coupling, as our own script fitted them to its levels and r²SCAN's", "program": "The DFT code and BoltzTraP2 26.3.1", "known_error": "In our only tests with gaps over 1 eV in r²SCAN, on three oxides and TiCoSb, whose gaps reach 2.2 eV, it fell short of all 14 measured coefficients, typically by a third."}, "notes": ["BoltzTraP2 interpolated the bands from 236 k-points that symmetry leaves distinct, and misses further points near the edges by about 1 meV.", "Each mass is that of one parabolic band with as many electrons and the same conductivity or Seebeck coefficient.", "The values without an axis are for grains of all orientations side by side.", "While one sign of carrier conducts, the coefficient depends on how the relaxation time changes with energy, and not on its length. The second set of values has scattering in proportion to the density of states, which in doped crystals missed measurements by more, nearly always falling short, and sometimes had the wrong sign.", "Doping only moves the Fermi level in the static crystal's bands, which is crude at 10²¹ per cm³. Phonon drag and polarons are left out, and whether the crystal can be so doped or so heated isn't calculated.", "The remaining notes are on the crystal's structure and ground state.", "The gap in r²SCAN is typically 20 to 30% too narrow, by our tests."], "caution": "Some of these results are doubtful; see the notes after them.", "values": {"net_doping_per_cm3": [1e+18, 1e+19, 1e+20, 1e+21], "seebeck_coefficient_microvolt_per_K": {"300 K": [-351, -167, -48, null], "600 K": [-444, -251, -97, null], "900 K": [-506, -311, -146, null]}, "seebeck_coefficient_with_scattering_by_density_of_states_microvolt_per_K": {"300 K": [-300, -124, -23, null], "600 K": [-388, -198, -45, null], "900 K": [-439, -244, -71, null]}, "seebeck_coefficient_by_axis_microvolt_per_K": {"a": {"300 K": [-352, -167, -49, null], "600 K": [-445, -252, -99, null], "900 K": [-508, -314, -150, null]}, "c": {"300 K": [-349, -165, -46, null], "600 K": [-441, -248, -93, null], "900 K": [-500, -305, -137, null]}}, "conductivity_over_relaxation_time_1e18_per_ohm_m_s": {"300 K": [0.083, 0.81, 7.1, null], "600 K": [0.078, 0.77, 6.9, null], "900 K": [0.072, 0.71, 6.4, null]}, "conductivity_over_relaxation_time_by_axis_1e18_per_ohm_m_s": {"a": {"300 K": [0.088, 0.87, 7.7, null], "600 K": [0.084, 0.83, 7.5, null], "900 K": [0.078, 0.77, 7.0, null]}, "c": {"300 K": [0.072, 0.7, 5.9, null], "600 K": [0.066, 0.65, 5.7, null], "900 K": [0.06, 0.59, 5.2, null]}}, "fermi_level_above_the_conduction_band_bottom_eV": {"300 K": [-0.04, 0.04, 0.22, null], "600 K": [-0.14, -0.01, 0.2, null], "900 K": [-0.26, -0.07, 0.17, null]}, "conductivity_mass_in_electron_masses": {"300 K": [0.34, 0.35, 0.4, null], "600 K": [0.36, 0.37, 0.41, null], "900 K": [0.39, 0.4, 0.44, null]}, "seebeck_mass_in_electron_masses": {"300 K": [0.33, 0.33, 0.35, null], "600 K": [0.34, 0.34, 0.38, null], "900 K": [0.37, 0.37, 0.42, null]}, "highest_power_factor_over_relaxation_time_1e10_W_per_m_K2_s": {"300 K": 2.5, "600 K": 9.6, "900 K": 22}, "doping_at_that_power_factor_per_cm3": {"300 K": 5e+20, "600 K": 6e+20, "900 K": 7e+20}, "seebeck_coefficient_at_that_power_factor_microvolt_per_K": {"300 K": -31, "600 K": -57, "900 K": -84}, "with_a_coefficient_of_at_least_100_microvolt_per_K": {"highest_power_factor_over_relaxation_time_1e10_W_per_m_K2_s": {"300 K": 2.3, "600 K": 6.6, "900 K": 18}, "doping_at_that_power_factor_per_cm3": {"300 K": 2e+19, "600 K": 6e+19, "900 K": 3e+20}, "seebeck_coefficient_at_that_power_factor_microvolt_per_K": {"300 K": -130, "600 K": -125, "900 K": -100}}, "gap_of_these_bands_eV": 3.21}, "structure": {"cell": {"a": 5.23, "c": 6.98}, "sites": [["La", "2a", 0, 0, 0], ["Zn", "4d", 0, 0.5, 0.25], ["P", "2b", 0, 0, 0.5], ["N", "8i", 0.1849, 0.1849, 0.3655]], "relaxed_in": "r²SCAN", "starting_structure": "a calculated one from the Alexandria database"}, "ground_state": {"method": "r²SCAN", "program": "dft", "energy_above_hull_meV_per_atom": 0, "magnetic_order": "none"}, "notes_on_the_results": {"notes": ["The bands are r²SCAN's, corrected by a fit to HSE06's own levels at 55 k-points. Near the edges the fit misses a point that is left out of it by about 4 meV, on average.", "The bands have a gap of 3.21 eV, against a gap of 2.28 eV in r²SCAN with spin–orbit coupling. HSE06 places f bands only roughly, so these results would be unreliable if the narrow f bands of La lay near a band edge, which this calculation doesn't tell.", "Within 0.3 eV of their bottom, the conduction bands have minima at Γ (one valley).", "A null Seebeck coefficient at one doping is where the Fermi level would lie over 0.5 eV beyond the gap, which wasn't calculated.", "The highest power factor is sought among the dopings of 10¹⁷ to 10²¹ per cm³ that give the coefficient the carriers' own sign, and leave the Fermi level within 0.5 eV of the gap. At 600 and 900 K it is still rising at one of those limits. At 300, 600 and 900 K its coefficient is under 100 μV/K in size, so the carriers' own conduction of heat would leave a poor thermoelectric."]}, "run_times": {"this_property": ["r²SCAN+SOC single point with band energies, 3 runs (8 atoms, 5×5×5 k-mesh): from 8 s (bands at 46 k-points) to 20 s (bands at 172 k-points) on 16 vCPUs (AMD EPYC), summing to 38 s.", "r²SCAN+SOC single point with band energies, 3 runs (8 atoms, 5×5×5 k-mesh): from 13 s (bands at 12 k-points) to 25 s (bands at 10 k-points) on 4 vCPUs, summing to 60 s.", "Gaussian-process model of a hybrid's correction to the bands, 3 runs: 1 to 2 s each on 4 vCPUs (Intel Xeon), summing to 5 s.", "HSE06+SOC single point with band energies, 2 runs (8 atoms, 75 k-points, light settings): 50 s (bands at 24 k-points) and 55 s (bands at 19 k-points) on 16 vCPUs (AMD EPYC).", "BoltzTraP2, band interpolation and Boltzmann transport (8 atoms, 8 bands, 236 irreducible k-points): 9 s on 4 vCPUs (Intel Xeon).", "BoltzTraP2, band interpolation and search for valleys (8 atoms, 8 bands, 236 irreducible k-points): 3 s on 4 vCPUs (Intel Xeon).", "Together these used 43 vCPU-minutes."]}}